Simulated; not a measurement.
{"formula": "Sr2ZnO3", "space_group": "C2/c", "property": "dielectric response", "method": {"name": "r²SCAN perturbation theory, at 0 K", "program": "dft", "known_error": "In our tests against measurements, in r²SCAN, electronic permittivities of main-group and closed-shell compounds were typically 4% too high (65 crystals), and static ones under 20 were 4% off (85, mostly measured at room temperature)."}, "notes": ["The indices and the reflectance, at normal incidence, hold well below the gap and above the vibrations, and the polarisability is by Clausius and Mossotti's relation. A single permittivity is a mean over directions, and the single index and the reflectance follow from the mean electronic permittivity. The principal indices are listed lowest first, and the birefringence is their spread.", "Tensors have x along a and y in the plane of a and b, and a Born tensor is that of the atom at its site's listed position, with a row for each direction of the field. An element's sites are numbered in the structure's order.", "The listed frequencies are harmonic, at Γ and transverse, with each degenerate set given once. Stability away from Γ wasn't calculated.", "The remaining notes are on the crystal's structure and ground state.", "The gap in r²SCAN is typically 20 to 30% too narrow, by our tests."], "structure": {"cell": {"a": 5.593, "b": 10.889, "c": 11.909, "beta": 93.98}, "sites": [["Sr", "8f", 0.2325, 0.1045, 0.4255], ["Sr", "8f", 0.231, 0.2086, 0.8482], ["Zn", "8f", 0.2214, 0.4952, 0.3384], ["O", "4e", 0, 0.6065, 0.25], ["O", "4e", 0, 0.9872, 0.25], ["O", "8f", 0.1754, 0.3208, 0.3695], ["O", "8f", 0.2224, 0.0998, 0.0282]], "relaxed_in": "r²SCAN", "starting_structure": "a calculated one from the Alexandria database"}, "values": {"static_permittivity": 15.0, "electronic_permittivity": 3.69, "ionic_permittivity": 11.3, "refractive_index": 1.92, "principal_refractive_indices": [1.9, 1.919, 1.945], "birefringence": 0.045, "reflectance_below_the_gap": 0.099, "electronic_polarisability_Å3_per_formula_unit": 10.2, "static_permittivity_tensor": [[18.4, 0, 0.8], [0, 12.3, 0], [0.8, 0, 14.3]], "electronic_permittivity_tensor": [[3.61, 0, 0.01], [0, 3.78, 0], [0.01, 0, 3.68]], "born_charges_e": [{"site": "Sr1", "mean": 2.44, "tensor": [[2.34, 0.07, -0.07], [0.04, 2.47, -0.13], [-0.05, -0.11, 2.51]]}, {"site": "Sr2", "mean": 2.46, "tensor": [[2.33, -0.04, 0.1], [-0.08, 2.51, 0], [0.08, 0, 2.55]]}, {"site": "Zn", "mean": 1.81, "tensor": [[1.72, -0.17, -0.03], [-0.05, 1.9, 0.02], [-0.01, -0.06, 1.81]]}, {"site": "O1", "mean": -2.21, "tensor": [[-2.22, 0, -0.36], [0, -2.19, 0], [-0.29, 0, -2.23]]}, {"site": "O2", "mean": -2.18, "tensor": [[-2.52, 0, 0.36], [0, -1.82, 0], [0.29, 0, -2.21]]}, {"site": "O3", "mean": -2.24, "tensor": [[-2.07, -0.19, 0.02], [-0.07, -2.53, 0.12], [-0.02, 0.14, -2.12]]}, {"site": "O4", "mean": -2.27, "tensor": [[-1.95, 0.01, -0.02], [0.05, -2.34, 0.13], [0.01, 0.16, -2.52]]}], "infrared_active_frequencies_cm-1": [80, 85, 117, 123, 124, 131, 132, 151, 157, 158, 177, 178, 180, 186, 198, 209, 211, 224, 235, 242, 261, 282, 294, 299, 336, 360, 403, 441, 484, 499, 530, 564, 651], "permittivity_that_each_adds": [0.06, 0.0, 0.74, 0.04, 0.12, 1.55, 0.24, 0.0, 0.03, 0.67, 0.83, 0.08, 0.42, 0.33, 0.71, 0.02, 1.42, 0.0, 1.18, 0.05, 1.04, 0.45, 0.12, 0.06, 0.01, 0.17, 0.38, 0.23, 0.08, 0.16, 0.07, 0.0, 0.03], "other_optical_frequencies_cm-1": [60, 94, 98, 114, 121, 122, 128, 135, 139, 147, 151, 162, 165, 172, 181, 182, 189, 199, 212, 233, 235, 248, 261, 283, 295, 311, 323, 356, 377, 401, 460, 480, 512, 518, 531, 657], "highest_polar_longitudinal_frequency_cm-1": 668}, "ground_state": {"method": "r²SCAN", "program": "dft", "energy_above_hull_meV_per_atom": 10, "magnetic_order": "none"}, "notes_on_the_results": {"notes": ["Of the 11.3 that the ions add to the mean permittivity, 1.55 comes from the vibration at 131 cm⁻¹ (kinetic energy 45% Zn, 40% Sr and 14% O), 1.42 from that at 211 cm⁻¹ (55% O, 30% Zn and 15% Sr) and 1.18 from that at 235 cm⁻¹ (88% O). The lowest vibration that adds 0.1 or more is at 117 cm⁻¹ (74% Sr and 19% O), and adds 0.74. The polar vibrations' mean frequency, weighted by what each adds and taken over inverse squares, is 179 cm⁻¹.", "The lowest optical vibration's kinetic energy is 58% Sr, 29% Zn and 13% O, and the highest one's 95% O.", "The structure's symmetry forbids piezoelectricity."]}, "run_times": {"this_property": ["r²SCAN DFPT Γ-point phonons, permittivity and Born charges with their ground state (24 atoms, 30 k-points, further k-points of its own for the field's response): 74 s on 16 vCPUs (AMD EPYC)."]}}